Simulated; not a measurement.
{"formula": "CrF3", "space_group": "R-3c", "property": "surface energy and band edges", "of": {"face": "(0 1 -1 2)", "termination": "half a plane of F, with F at 1.32 Å and Cr at 1.79 Å beneath it as cut"}, "method": {"name": "r²SCAN+U (U = 1 eV on Cr) on a slab, with HSE06 for the band edges that are marked so", "program": "dft", "known_error": "Magnets with a gap are untested, and on ten faces of other crystals ionisation energies were on average 0.8 eV too low in r²SCAN and 0.4 eV off in HSE06, and up to 1.7 and 1.1 too low. No slab in those tests had a U."}, "notes": ["The slab was started in the crystal's magnetic order, and no other was tried at the face.", "The band edges are the crystal's own, and leave out the face's states in the gap.", "The moments are sizes, for each element's outermost atoms, however deep those lie. Each is within a sphere whose radius is about 0.4 of its atom's shortest bond, so a change in that bond at the face changes the value by that alone.", "The cut leaves half of one plane on each side, and a face that ends in a whole plane can have very different values.", "The cut breaks 7.7 Cr–F (1.91 Å) bonds per nm², for the two new faces together.", "With a U, the d or f electrons at a face may have several states, and no other was sought.", "The slab is bare and stoichiometric. A learned potential (PET-OMat) chose its cut and starting positions, from which r²SCAN+U relaxed it, with its middle held. A reconstruction may have been missed.", "The remaining notes are on the crystal's structure and ground state.", "In our tests on five chlorides and bromides, the gap in r²SCAN with a U was up to 1.5 eV too narrow. We have tested no fluoride, whose gap may be several eV too narrow.", "r²SCAN+U can choose the wrong magnetic order, or give one to a crystal that really has none."], "caution": "The crystal's structure or ground state is in some doubt; see the notes after the results.", "structure": {"cell": {"a": 4.916, "c": 13.296}, "sites": [["Cr", "6b", 0, 0, 0], ["F", "18e", 0.3685, 0, 0.25]], "relaxed_in": "r²SCAN+U (U = 1 eV on Cr)", "starting_structure": "a measured one from the Crystallography Open Database", "slab": {"atoms": 40, "thickness_A": 17.9, "surface_cell": {"a": 4.92, "b": 5.26, "gamma": 90.0}}}, "values": {"surface_energy_J_per_m2": 0.99, "ionisation_energy_eV": 9.37, "electron_affinity_eV": 5.81, "ionisation_energy_hse06_eV": 10.61, "electron_affinity_hse06_eV": 5.29, "gap_at_face_eV": 1.82, "filled_surface_states_above_valence_top_eV": 1.06, "empty_surface_states_below_conduction_bottom_eV": 0.68, "tensile_surface_stress_averaged_over_directions_N_per_m": -0.1, "outer_atoms_move_out_from_slab_middle_A": {"F": -0.06}, "moment_within_spheres_of_topmost_atoms_μB": {"Cr": 2.29}, "their_moment_within_spheres_in_the_crystal_μB": {"Cr": 2.4}}, "ground_state": {"method": "r²SCAN+U", "program": "dft", "energy_above_hull_meV_per_atom": 0, "magnetic_order": "antiferromagnetic"}, "notes_on_the_results": {"notes": ["The remaining notes are on the crystal's structure and ground state.", "In rougher runs, whose k-points may differ, another magnetic order lies only 2.6 meV per Cr above the one that is given, and has a gap in r²SCAN+U that is about 0.5 eV narrower."]}, "run_times": {"this_property": ["The learned potential PET-OMat, first guess at the structure, which DFT may not use (8 atoms): 14 s on 4 vCPUs (AMD EPYC).", "The learned potential PET-OMat, screening and relaxations of candidate slabs, 3 runs (at most 96 atoms): from 71 s (1 face) to 7.3 min (13 faces) on 16 vCPUs (AMD EPYC), summing to 10 min.", "r²SCAN+U single point, 12 runs (spin-polarised): from 9 s (24 atoms, 9 k-points, cell with vacuum) to 6.5 min (48 atoms, 88 k-points, cell with vacuum) on 16 vCPUs (AMD EPYC), summing to 12 min.", "r²SCAN+U single point, 3 runs (8 atoms, spin-polarised): from 7 s (140 k-points) to 9 s (150 k-points) on 4 vCPUs, summing to 23 s.", "r²SCAN+U relaxation in a fixed cell, 6 runs (spin-polarised, cell with vacuum): from 26 s (24 atoms, 16 k-points, 5 steps) to 73 s (48 atoms, 12 k-points, 5 steps) on 16 vCPUs (AMD EPYC), summing to 5.1 min.", "r²SCAN+U single point with band energies, 3 runs (spin-polarised, cell with vacuum): from 79 s (40 atoms, 20 k-points, bands at 38 k-points) to 2.1 min (64 atoms, 12 k-points, bands at 29 k-points) on 16 vCPUs (AMD EPYC), summing to 5.2 min.", "r²SCAN+U single point with band energies, 2 runs (8 atoms, bands at 1 k-point, spin-polarised): 6 s (4×4×4 k-mesh) and 7 s (108 k-points) on 4 vCPUs (AMD EPYC).", "HSE06 single point with band energies (8 atoms, 4×4×4 k-mesh, bands at 1 k-point, spin-polarised): 8 s on 16 vCPUs (AMD EPYC).", "HSE06 single point, 3 runs (spin-polarised, cell with vacuum): from 6.3 min (24 atoms, 9 k-points) to 15 min (32 atoms, 6 k-points) on 16 vCPUs (AMD EPYC), summing to 36 min.", "Together these used 18 vCPU-hours.", "These runs were for 3 cuts of its faces together."]}}